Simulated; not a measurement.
{"material": "amorphous SiO₂/largely crystalline HfO₂ with an oxide layer of 75% Ge and 25% Mg", "family": "dipole layers between amorphous silica and largely crystalline hafnia", "design": {"dopant": "Mg", "codopant": "Ge", "share": 75}, "added_cations_1e14_per_cm2": {"Ge": 5.44, "Mg": 1.81}, "method": "Learned potentials made this structure. NEP89 quenched the two films, and PET-MAD relaxed them, and then, with every mass set to 25 u, melted the middle of the stack at 5000 K, held it at 3200 K for 4.5 ps, cooled it to 1400 K in 9 ps and then to 100 K, and relaxed it. r²SCAN at 500 eV (PAW, Γ point, dipole correction) then relaxed it for up to 12 steps, towards 0.12 eV/Å. Atoms tagged 0 stayed where the potentials put them, and those tagged 2 moved as one body. The undoped stacks' and crystalline oxides' values were calculated beforehand in the DFT code, with the same PAW files. A threshold shift is the vacuum step of a blank, which is the same stack with a layer of HfO₂, less this stack's.", "check_against_measurements": "This method missed its check: for six elements, differences between mean shifts were 0.32 V off, where 0.25 was allowed and predicting no change gives 0.44. That supports a large change's direction, and not its size. The other quantities are unchecked. No measured shift was compared for Ge.", "limits": "There is no silicon channel, gate metal or fixed charge, and the layer was put at the interface by hand. The potentials have no explicit long-range electrostatics. PET-MAD's energies favour large dipoles more than r²SCAN's do, so it probably exaggerates differences between layers. The slab's free faces can set its gap. The melt's height is fixed by an assumed volume for each oxide, which the added thickness mostly repeats.", "note": "This is one small glass. Its step scatters from glass to glass by 0.6 to 1.2 V, depending on the layer, so only the mean of many is a prediction. A state's shares are as the DFT code divides it among the atoms, and another division would give other shares.", "zero_of_the_shifts": "The blank only adds HfO₂ to HfO₂, which should shift nothing, yet its vacuum step lies 0.26 ± 0.05 V from that of the stack with no layer, for an unknown cause. So the zero of these shifts is unsure by about that much, and those from the blank were mostly more negative than the measured ones. This layer's mean shift is negative from the blank and positive from the stack with no layer, so the calculation doesn't show which way it moves a threshold.", "threshold_shift_of_all_cells_V": {"mean": -0.193, "standard_error": 0.07, "cells": 127, "mean_from_the_stack_with_no_layer": 0.063}, "r2SCAN": {"vacuum_step_hafnia_less_silica_eV": -0.575, "slab_gap_eV": 3.826, "highest_filled_state_shares": {"Si": 0.0, "O": 0.95, "Hf": 0.05, "Ge": 0.0, "Mg": 0.0}, "lowest_empty_state_shares": {"Si": 0.03, "O": 0.6, "Hf": 0.11, "Ge": 0.23, "Mg": 0.03}, "threshold_shift_V": -0.899, "largest_force_left_eV_per_angstrom": 0.088, "dopants": {"Ge": {"effective_coordination_number": 4.06, "oxygen_bond_angstrom": 1.765, "share_of_its_oxygens_on_Si": 0.04, "share_of_its_oxygens_on_Hf": 0.88}, "Mg": {"effective_coordination_number": 3.95, "oxygen_bond_angstrom": 1.965, "share_of_its_oxygens_on_Si": 0.0, "share_of_its_oxygens_on_Hf": 0.88}}, "Si_O_Si_bridges": 46, "oxygens_on_one_Si": 4, "O_O_bonds": 0}, "structure_from_the_learned_potentials": {"cell_angstrom": [10.5, 10.5, 29.0], "elements": "Si Si O O O O O Si O O Si O O O Si O O O Si O O Si Si O O O O Si O O O O Si O Si O Si O Si O O O O O Si O Si Si Si O O Si Si O O O O O O Si O O O O O Si O Si Si O Si O O O O Hf O Hf Hf Hf O O O O O O Hf Hf Hf O O O Hf Hf Hf O O O O O Hf O O O O Hf Hf O O Hf O Hf O O O Hf Hf O O O Hf Hf O O Hf O Hf Hf O Hf O Hf O O O O O O O O O O O O Ge Mg O Ge O O O Mg O O O Ge O O O Ge O Ge O O Ge O", "tags": "0001110101000000110010010001101100011110110111111000000001011011000101102221221221121121121221121121222211112222121212121211112221221111111122221111111111111111111111", "positions_angstrom": [[7.484, 8.54, 6.284], [7.099, 0.85, 6.272], [1.597, 6.34, 5.941], [3.578, 1.173, 10.408], [5.533, 4.195, 12.226], [6.474, 6.69, 12.872], [4.735, 9.194, 8.95], [1.487, 7.955, 11.106], [6.748, 2.186, 5.406], [8.169, 10.231, 11.485], [2.865, 2.581, 6.409], [6.34, 3.605, 7.516], [8.898, 7.745, 6.33], [1.711, 3.65, 5.972], [1.023, 4.974, 6.583], [5.766, 0.5, 7.172], [5.164, 4.456, 15.665], [8.01, 4.731, 11.841], [5.43, 6.338, 6.047], [4.28, 2.982, 5.768], [7.116, 2.31, 11.164], [6.027, 9.98, 8.422], [9.657, 0.68, 8.102], [10.004, 3.149, 11.618], [5.428, 6.012, 7.662], [2.886, 7.628, 7.898], [1.308, 4.886, 8.185], [3.922, 3.92, 11.94], [1.546, 6.559, 10.305], [9.919, 5.189, 6.391], [6.574, 0.337, 9.645], [10.205, 5.725, 12.819], [6.574, 5.019, 8.299], [10.076, 2.051, 8.897], [5.82, 3.424, 5.975], [1.587, 2.793, 10.223], [6.848, 0.687, 11.192], [3.67, 2.489, 12.647], [2.832, 6.469, 13.538], [6.456, 7.503, 5.618], [0.126, 0.727, 11.148], [9.93, 5.158, 10.152], [7.07, 8.876, 7.832], [1.818, 6.52, 14.841], [6.825, 3.892, 11.197], [6.45, 4.64, 9.835], [9.611, 4.73, 11.69], [3.892, 0.976, 12.03], [9.642, 9.981, 10.809], [3.097, 2.569, 8.008], [2.08, 8.963, 5.812], [1.762, 10.338, 6.642], [2.645, 7.499, 6.294], [8.332, 1.097, 7.292], [2.472, 10.2, 8.086], [7.482, 9.965, 5.472], [10.321, 6.966, 8.342], [2.531, 8.885, 10.315], [4.007, 6.961, 5.604], [0.564, 5.855, 9.258], [2.874, 0.053, 12.922], [2.395, 1.121, 5.888], [9.463, 9.988, 9.192], [3.843, 3.788, 10.328], [0.201, 0.15, 6.972], [9.241, 6.435, 7.221], [7.943, 5.784, 7.912], [0.129, 2.2, 10.461], [3.154, 8.936, 8.82], [10.491, 8.63, 11.255], [3.046, 2.525, 9.626], [5.884, 4.93, 5.32], [5.667, 4.182, 21.664], [5.669, 7.683, 21.657], [8.195, 0.689, 21.858], [0.854, 7.62, 19.411], [8.192, 7.687, 21.855], [4.411, 0.682, 23.241], [5.456, 0.761, 19.639], [9.66, 4.185, 23.253], [2.941, 7.68, 21.848], [3.939, 10.147, 19.366], [3.502, 1.42, 16.922], [0.42, 0.696, 21.66], [7.636, 7.14, 17.906], [1.768, 5.857, 20.031], [4.412, 4.181, 23.247], [10.404, 7.218, 14.171], [0.219, 0.893, 19.572], [5.7, 2.435, 23.621], [6.05, 3.496, 17.893], [0.416, 4.183, 21.67], [9.661, 7.686, 23.242], [6.181, 5.094, 14.132], [0.876, 4.133, 19.272], [3.261, 2.428, 23.676], [1.435, 9.614, 19.845], [4.392, 2.559, 19.752], [0.452, 9.437, 23.604], [6.788, 6.546, 15.453], [1.829, 9.433, 22.137], [0.418, 7.682, 21.659], [2.945, 0.686, 21.851], [3.262, 9.431, 23.662], [7.613, 3.791, 14.279], [7.984, 9.282, 18.407], [8.037, 2.522, 18.125], [7.818, 9.606, 16.37], [8.511, 5.941, 23.675], [9.664, 0.687, 23.245], [5.671, 0.693, 21.662], [1.825, 2.433, 22.15], [10.311, 5.908, 18.575], [5.7, 9.434, 23.609], [8.9, 0.62, 18.793], [7.077, 5.935, 22.146], [3.413, 7.496, 16.182], [8.192, 4.186, 21.867], [6.977, 2.509, 20.04], [3.262, 5.936, 23.673], [6.164, 5.566, 17.37], [7.079, 9.437, 22.145], [9.754, 2.953, 19.114], [5.988, 1.621, 15.257], [5.95, 10.24, 16.044], [8.314, 0.978, 13.781], [4.409, 7.68, 23.236], [1.824, 5.93, 22.149], [8.513, 9.436, 23.673], [2.791, 9.925, 17.873], [0.451, 5.938, 23.621], [7.076, 2.437, 22.152], [4.596, 9.047, 16.965], [1.566, 2.373, 20.026], [6.834, 9.612, 19.988], [1.425, 1.529, 15.025], [9.792, 6.666, 15.912], [6.113, 5.432, 19.491], [0.376, 9.398, 14.215], [1.552, 3.565, 17.4], [8.513, 2.435, 23.68], [5.7, 5.934, 23.613], [0.452, 2.432, 23.624], [2.941, 4.182, 21.864], [7.69, 2.152, 14.824], [4.926, 2.726, 16.498], [1.123, 0.71, 17.714], [5.625, 3.782, 19.767], [5.465, 0.477, 12.061], [9.708, 8.52, 18.855], [8.635, 8.207, 13.919], [9.005, 9.992, 14.726], [4.167, 6.915, 14.306], [2.074, 7.997, 17.775], [3.101, 5.112, 12.664], [6.936, 7.786, 14.101], [2.0, 7.57, 12.61], [6.409, 0.769, 17.862], [8.59, 2.028, 16.318], [9.034, 6.146, 17.398], [2.64, 9.503, 15.635], [1.84, 2.009, 16.691], [8.181, 4.618, 17.332], [4.348, 6.328, 17.355], [1.835, 10.397, 14.385], [6.006, 9.205, 14.362]]}, "structure_after_r2SCAN": {"cell_angstrom": [10.5, 10.5, 29.0], "elements": "Si Si O O O O O Si O O Si O O O Si O O O Si O O Si Si O O O O Si O O O O Si O Si O Si O Si O O O O O Si O Si Si Si O O Si Si O O O O O O Si O O O O O Si O Si Si O Si O O O O Hf O Hf Hf Hf O O O O O O Hf Hf Hf O O O Hf Hf Hf O O O O O Hf O O O O Hf Hf O O Hf O Hf O O O Hf Hf O O O Hf Hf O O Hf O Hf Hf O Hf O Hf O O O O O O O O O O O O Ge Mg O Ge O O O Mg O O O Ge O O O Ge O Ge O O Ge O", "tags": "0001110101000000110010010001101100011110110111111000000001011011000101102221221221121121121221121121222211112222121212121211112221221111111122221111111111111111111111", "positions_angstrom": [[7.484, 8.54, 6.284], [7.099, 0.85, 6.272], [1.597, 6.34, 5.941], [3.69, 1.166, 10.354], [5.641, 4.195, 12.206], [6.782, 6.751, 12.777], [4.735, 9.194, 8.95], [1.556, 7.933, 11.098], [6.748, 2.186, 5.406], [8.223, 10.177, 11.438], [2.865, 2.581, 6.409], [6.34, 3.605, 7.516], [8.898, 7.745, 6.33], [1.711, 3.65, 5.972], [1.023, 4.974, 6.583], [5.766, 0.5, 7.172], [5.488, 4.502, 15.616], [8.105, 4.725, 11.791], [5.43, 6.338, 6.047], [4.28, 2.982, 5.768], [7.22, 2.305, 11.108], [6.027, 9.98, 8.422], [9.657, 0.68, 8.102], [10.093, 3.134, 11.623], [5.428, 6.012, 7.662], [2.886, 7.628, 7.898], [1.308, 4.886, 8.185], [4.035, 3.896, 11.918], [1.608, 6.558, 10.27], [9.919, 5.189, 6.391], [6.623, 0.343, 9.612], [10.345, 5.7, 12.816], [6.574, 5.019, 8.299], [10.076, 2.051, 8.897], [5.82, 3.424, 5.975], [1.644, 2.74, 10.218], [6.946, 0.68, 11.152], [3.798, 2.46, 12.607], [3.039, 6.444, 13.495], [6.456, 7.503, 5.618], [0.171, 0.694, 11.112], [9.996, 5.146, 10.16], [7.07, 8.876, 7.832], [2.103, 6.54, 14.827], [6.92, 3.884, 11.168], [6.484, 4.642, 9.831], [9.711, 4.717, 11.704], [4.022, 0.96, 11.966], [9.701, 9.941, 10.782], [3.097, 2.569, 8.008], [2.08, 8.963, 5.812], [1.762, 10.338, 6.642], [2.645, 7.499, 6.294], [8.332, 1.097, 7.292], [2.472, 10.2, 8.086], [7.482, 9.965, 5.472], [10.321, 6.966, 8.342], [2.573, 8.892, 10.321], [4.007, 6.961, 5.604], [0.588, 5.866, 9.253], [3.04, -0.003, 12.823], [2.395, 1.121, 5.888], [9.5, 9.962, 9.166], [3.908, 3.775, 10.308], [0.201, 0.15, 6.972], [9.241, 6.435, 7.221], [7.943, 5.784, 7.912], [0.175, 2.177, 10.454], [3.154, 8.936, 8.82], [10.56, 8.599, 11.239], [3.103, 2.514, 9.619], [5.884, 4.93, 5.32], [6.235, 4.203, 21.533], [6.238, 7.704, 21.527], [8.763, 0.71, 21.728], [1.329, 7.632, 19.31], [8.76, 7.708, 21.724], [4.979, 0.703, 23.111], [5.963, 0.757, 19.533], [10.229, 4.206, 23.122], [3.509, 7.7, 21.718], [4.46, 10.131, 19.272], [3.949, 1.399, 16.809], [0.988, 0.716, 21.529], [8.052, 7.176, 17.825], [2.285, 5.875, 19.898], [4.98, 4.201, 23.116], [10.69, 7.247, 14.115], [0.692, 0.958, 19.464], [6.269, 2.455, 23.49], [6.523, 3.523, 17.776], [0.984, 4.204, 21.54], [10.229, 7.707, 23.111], [6.415, 5.169, 14.047], [1.39, 4.158, 19.165], [3.829, 2.449, 23.545], [1.933, 9.631, 19.7], [4.916, 2.556, 19.659], [1.02, 9.458, 23.474], [7.104, 6.596, 15.356], [2.397, 9.454, 22.006], [0.987, 7.702, 21.529], [3.513, 0.707, 21.72], [3.83, 9.451, 23.532], [7.852, 3.849, 14.176], [8.478, 9.325, 18.25], [8.532, 2.56, 17.982], [8.19, 9.63, 16.229], [9.079, 5.962, 23.544], [10.232, 0.708, 23.114], [6.24, 0.714, 21.531], [2.393, 2.454, 22.019], [10.77, 5.922, 18.511], [6.268, 9.455, 23.478], [9.404, 0.651, 18.603], [7.645, 5.956, 22.016], [3.825, 7.513, 16.097], [8.76, 4.207, 21.736], [7.516, 2.539, 19.903], [3.83, 5.956, 23.542], [6.585, 5.613, 17.29], [7.648, 9.458, 22.014], [10.271, 2.954, 18.988], [6.34, 1.665, 15.16], [6.318, 10.295, 15.955], [8.602, 1.023, 13.629], [4.978, 7.701, 23.106], [2.392, 5.951, 22.018], [9.082, 9.457, 23.542], [3.236, 9.925, 17.834], [1.019, 5.958, 23.49], [7.645, 2.458, 22.021], [4.99, 9.073, 16.86], [2.089, 2.401, 19.893], [7.38, 9.649, 19.858], [1.789, 1.523, 14.956], [10.129, 6.76, 15.872], [6.593, 5.454, 19.381], [0.673, 9.407, 14.191], [2.038, 3.576, 17.276], [9.081, 2.456, 23.55], [6.268, 5.955, 23.483], [1.021, 2.453, 23.493], [3.509, 4.203, 21.733], [8.016, 2.209, 14.687], [5.332, 2.766, 16.446], [1.586, 0.73, 17.628], [6.144, 3.788, 19.654], [5.584, 0.477, 12.028], [10.181, 8.512, 18.7], [8.95, 8.258, 13.814], [9.328, 10.06, 14.605], [4.449, 6.828, 14.153], [2.535, 7.99, 17.679], [3.19, 5.07, 12.625], [7.261, 7.837, 14.007], [2.12, 7.523, 12.582], [6.868, 0.804, 17.74], [8.983, 2.085, 16.143], [9.464, 6.19, 17.375], [3.016, 9.49, 15.547], [2.291, 2.009, 16.589], [8.641, 4.655, 17.256], [4.785, 6.393, 17.293], [2.136, 10.374, 14.355], [6.31, 9.24, 14.281]]}, "run_times": ["melt and quench of 2 cells with the learned potential PET-MAD, 64 runs (166 atoms): 1,960 to 6,501 s each on 4 vCPUs (AMD EPYC, Intel Xeon).", "r²SCAN relaxation, 128 runs (166 atoms): 92 to 930 s each on 16 vCPUs (AMD EPYC, Intel Xeon).", "HSE06 single point, 4 runs (166 atoms): 463 to 975 s each on 16 vCPUs (AMD EPYC, Intel Xeon)."]}